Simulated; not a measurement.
{"formula": "Zr3Pt2CuAl3", "space_group": "P-62m", "property": "orbital make-up of the electronic states", "method": {"name": "r²SCAN, with Löwdin's projections of the states", "program": "our DFT code", "known_error": "In our tests on 61 crystals, our DFT code and VASP agreed within 0.05 eV on a centre and 1 point on a share nine times in ten, but another choice of orbitals often changes a share by 10 to 60% of itself, and typically moves a centre by 0.1 eV, or by 0.3 for an early metal's d and 0.7 for a metal's p."}, "notes": ["Our DFT code projects the states on free atoms' orbitals, made orthogonal by Löwdin's method, and our own script averages over energy, so counts and shares are approximate.", "A shell's centre is the mean energy of the middle 80% of its filled states, over all its element's atoms, and its marks are the means around their 10% and 90% points. Its count includes its share of the bonds, so a formally empty shell has one too.", "Energies are from the Fermi level, and states are counted down to −12 eV, or −17 for Zr 4d and Al 3p. A shell may have gaps between its marks, so its centre is a mean and needn't be a level. Weight in a distant band can pull a mark far out, and the centre too.", "Densities of states are of both spins, and are converged to about 5%, except beside narrow peaks and in dips. Those at the Fermi level are averaged over about 0.1 eV, so beside a steep edge they take in its tail.", "The rest of the states lies in shells that aren't named, such as most elements' outer s, or in no orbital, as between the atoms. Most metals' empty p shells aren't projected on, so their neighbours' counts and shares take in part of that weight.", "These states are calculated without spin–orbit coupling, which would split Pt 5d."], "values": {"filled_shells": {"Zr 4d": {"electrons_per_atom": 3.0, "centre_eV": -2.72, "lower_mark_eV": -5.7, "upper_mark_eV": -0.4}, "Pt 5d": {"electrons_per_atom": 8.9, "centre_eV": -4.31, "lower_mark_eV": -5.3, "upper_mark_eV": -2.6}, "Cu 3d": {"electrons_per_atom": 9.6, "centre_eV": -4.2, "lower_mark_eV": -4.9, "upper_mark_eV": -3.5}, "Al 3p": {"electrons_per_atom": 2.5, "centre_eV": -3.28, "lower_mark_eV": -6.7, "upper_mark_eV": -0.7}}, "states_at_the_fermi_level_per_eV_per_atom": 0.5, "mean_states_per_eV_per_atom_in_ranges_from_the_fermi_level": {"−1.5 to 0 eV": 0.53, "−0.3 to 0 eV": 0.43, "0 to 0.3 eV": 0.47, "0 to 1.5 eV": 0.65}, "shares_at_the_fermi_level_percent": {"Zr 4d": 62, "Al 3p": 14, "Pt 5d": 9, "Cu 3d": 2, "the rest": 13}, "states_at_the_fermi_level_per_eV_per_atom_of_its_element": {"Zr 4d": 0.93, "Pt 5d": 0.2, "Cu 3d": 0.084, "Al 3p": 0.22}}, "structure": {"cell": {"a": 6.94, "c": 3.75}, "sites": [["Zr", "3f", 0.4065, 0, 0], ["Pt", "2d", "1/3", "2/3", 0.5], ["Cu", "1a", 0, 0, 0], ["Al", "3g", 0.7575, 0, 0.5]], "relaxed_in": "r²SCAN", "starting_structure": "a calculated one from the Open Quantum Materials Database"}, "ground_state": {"method": "r²SCAN", "program": "our DFT code", "energy_above_hull_meV_per_atom": 38, "magnetic_order": "none"}, "notes_on_the_results": {"notes": ["Within 1.5 eV of the Fermi level the density of states, per eV and atom and averaged over about 0.1 eV, is highest (0.93) at +0.70 eV. It stays above half of that from +0.38 to +1.38 eV. Within 1.5 eV of the Fermi level it is lowest (0.29) at +0.25 eV."]}, "run_times": {"this_property": ["Our DFT code, r²SCAN single point with density of states (9 atoms, 360 k-points, 2,178-point k-mesh for the density of states): 18 s on 16 vCPUs (AMD EPYC)."]}}